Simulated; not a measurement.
{"formula": "Ge(SeO3)2", "space_group": "P2_1/c", "property": "core-level shift in X-ray photoemission", "of": {"line": "Se 3d", "reference": "2H-NbSe₂, in space group 194"}, "method": {"name": "r²SCAN without spin–orbit coupling, with a core electron taken out of one atom in a supercell of 36 atoms, and the valence electrons relaxed (ΔSCF). Our own script subtracts the reference crystal's result", "program": "VASP 6.6.1, with our DFT code and pydefect 0.10.1 for a charged supercell's images", "known_error": "In our tests on 16 lines of oxides with a gap, 11 shifts were 0.4 to 1.5 eV above the measured ones, by 1.1 on average, and the others, which were Ti's and those of the narrow-gap Bi₂O₂Se, were up to 0.8 below them."}, "notes": ["The hole leaves the supercell charged. The screening part includes a correction of +0.78 eV for its periodic images, with the electrons' permittivity of 3.1 to 3.6 that our DFT code gives in r²SCAN.", "Where Se is bonded to oxygen or fluorine, as here, its line is less sure than usual. In our tests on oxides, a second code's shifts differed from VASP's by 0.3 to 0.5 eV.", "Counted from the valence band's top, as the known error's measurements of such crystals are too, a shift tells as much of that top as of the atom's charge. Counted from the Fermi level, as most spectra are, the line would lie higher by up to that top's real distance from the conduction band. The top is r²SCAN's, whose error differs between kinds of state, so a small shift between two crystals with unlike tops may be the functional's.", "A positive shift is a higher binding energy than the reference's. The initial-state part is from the level's depth in the ground state, and the screening part is positive where the hole is screened less well than in the reference. Satellites, vibrations and surfaces are left out.", "The level's depth is from the crystal's own cell, and the screening part from two runs of the supercell with the same settings, with the hole and without. There the hole's atom is a species of its own, and the others may have softer PAW files.", "The reference was calculated at its measured structure.", "The remaining notes are on the crystal's structure and ground state.", "The gap in r²SCAN is typically 20 to 30% too narrow, by our tests."], "values": {"binding_energy_from_the_valence_band_top_eV": 56.62, "binding_energy_shift_eV": 3.52, "initial_state_part_eV": 1.62, "screening_part_eV": 1.9, "counted_from": "the valence band's top", "reference_counted_from": "the Fermi level"}, "structure": {"cell": {"a": 5.067, "b": 6.879, "c": 8.83, "beta": 124.1}, "sites": [["Ge", "2a", 0, 0, 0], ["Se", "4e", 0.3106, 0.1727, 0.7964], ["O", "4e", 0.1951, 0.0891, 0.242], ["O", "4e", 0.2882, 0.7128, 0.5872], ["O", "4e", 0.2839, 0.1604, 0.9828]], "relaxed_in": "r²SCAN", "starting_structure": "a calculated one from the Materials Project"}, "ground_state": {"method": "r²SCAN", "program": "our DFT code", "energy_above_hull_meV_per_atom": 0, "magnetic_order": "none"}, "run_times": {"this_property": ["Our DFT code, r²SCAN DFPT permittivity and Born charges with their ground state (18 atoms, 40 k-points, further k-points of its own for the field's response): 12 s on 16 vCPUs (AMD EPYC).", "pydefect, image-charge correction: 2 s on 4 vCPUs (AMD EPYC).", "Its runs, timed or not, include those on its reference."]}}